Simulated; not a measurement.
{"formula": "BaRhInSn", "space_group": "R3m", "property": "optical response and colour of a metal", "method": {"name": "r²SCAN", "program": "dft", "known_error": "In our tests on 21 metals, its reflectance near 633 nm missed the measured one by 4 percentage points in the median, but by 19 to 28 in copper, TiN and AuAl₂, and in an earlier test by 38 in VN."}, "notes": ["The spectrum is that of independent particles, without local fields or spin–orbit coupling. The free electrons' damping isn't calculated, but taken as 0.1 eV. The transitions between bands are smeared by 0.1 eV, and their lifetimes, which would smooth peaks and dips, are left out.", "A reflectance is a flat surface's at normal incidence, and the colour is that of its mirror reflection in daylight. They and ε are means over polarisations. The film is free-standing and has that mean ε, and the sunlight is AM1.5G. The sphere is far smaller than the wavelength, and a value for a range is a mean over photon energy.", "The lowest plasmon is taken as the first energy at which ε₁ rises through zero with an ε₂ under 2, or under 5 if that zero is sharp. The strongest peak of energy loss can lie far higher. Over 8 eV ε₁ often grazes zero, so the plasmon can be many eV wide, and another zero could have counted. Its energy hasn't been tested against measurement."], "structure": {"cell": {"a": 4.621, "c": 18.451}, "sites": [["Ba", "3a", 0, 0, 0], ["Rh", "3a", 0, 0, 0.1777], ["In", "3a", 0, 0, 0.7965], ["Sn", "3a", 0, 0, 0.5419]], "relaxed_in": "r²SCAN", "starting_structure": "a calculated one from the Alexandria database"}, "values": {"unscreened_plasma_energy_of_free_electrons_eV": 4.28, "least_unscreened_plasma_energy_over_polarisations_eV": 3.52, "polarisation_of_plasmon_and_onset": "across c", "lowest_plasmon_eV": 10.74, "interband_onset_eV": null, "reflectance_percent": {"450 nm": 33, "550 nm": 49, "633 nm": 51, "650 nm": 51}, "permittivity_at_633_nm": {"ε1": -3.1, "ε2": 12}, "interband_ε2": {"0.5 eV": 29, "0.75 eV": 31, "1 eV": 22, "1.25 eV": 13, "1.5 eV": 12, "2 eV": 11, "3 eV": 7.9, "5 eV": 6.4}, "plasmonic_quality_−ε1/ε2_at_633_nm": 0.26, "colour_CIELAB": {"L*": 74, "a*": 2, "b*": 16, "C*": 16}, "sunlight_absorbed_by_an_opaque_piece_percent": 48, "daylight_through_a_10_nm_film_percent": 45, "width_of_hyperbolic_range_eV": 0.0, "absorption_of_a_small_sphere_in_water_um2_per_um3": {"400 to 700 nm": 25, "700 to 1350 nm": 9.1}, "mean_interband_ε2_from_800_to_2500_nm": 21}, "ground_state": {"method": "r²SCAN", "program": "dft", "energy_above_hull_meV_per_atom": 125, "magnetic_order": "none"}, "notes_on_the_results": {"notes": ["The free electrons' plasma energy is 4.28 eV (4.6 across c and 3.5 along c). The plasmon is given for light polarised across c, where the crystal conducts best. That polarisation's ε₁ first rises through zero at 2.70 eV, but with an ε₂ of 6.7 that is too damped to count as a plasmon. The lowest zero that is sharp, or has little loss, is the plasmon at 10.74 eV.", "Up to 8 eV, the mean ε₂ of the transitions between bands has local peaks of 31 at 0.7 eV and 8.0 at 3.1 eV. For light polarised across c, the ε₂ of the transitions between bands is already over 1 at 0.3 eV, the lowest energy that is looked at, so no onset is given. A clear window, in which it stays under 1 just above the plasmon, is looked for only where the plasmon lies under 5 eV.", "At 633 nm, by axis, ε is −6.2 + 13i across c and 3.2 + 10i along c. Depending on the polarisation, it reflects 58% across c and 37% along c, a contrast of 21 points.", "Between 0.5 and 5 eV, a small sphere of it in water absorbs with its most prominent peak at 2.40 eV, where its cross-section for each volume is 33 μm² per μm³ and ε is −2.7 + 6.8i for the polarisation that absorbs most. By 5 eV that cross-section has risen further, to 67. The sphere's plasmon needs ε₁ near −3.5 and a small ε₂.", "From 1.32 eV to 2.69 eV, ε₁ is negative for one polarisation and positive for another, and that is the widest of several such stretches. But to count as hyperbolic it has to be larger in size than ε₂ in both, and no such range is 0.05 eV wide. Within that stretch it comes nearest at 1.44 eV, where ε is −6.3 + 14i across c and 3.1 + 6.7i along c."]}, "run_times": {"this_property": ["r²SCAN single point with independent-particle optics (4 atoms, 675 k-points, 70 bands, k·p interpolation between the k-points): 67 s on 4 vCPUs (Intel Xeon)."]}}